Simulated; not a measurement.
{"formula": "Pt3Cu5", "space_group": "C2/m", "property": "Bader charges", "method": {"name": "r²SCAN, with Bader's analysis of the density", "program": "our DFT code", "known_error": "In our tests on over 100 crystals, our DFT code's and VASP's mean charges of an element differed by 0.01 e in the median, and by about 0.3 e at most, in perchlorates, where our DFT code's match a calculation with all the electrons."}, "notes": ["Sites are numbered by element in the order of the structure's list, and are given only where an element's atoms differ by 0.05 e or more.", "A Bader charge is not an oxidation state: in a salt it's usually smaller, and in an alloy it also counts how the atoms share the space.", "Our own script averages the atoms' charges, and gives any maximum of the density on a bond between two like atoms of a non-metal or metalloid to those atoms.", "Electrons between the atoms, as in an electride, count as an atom's unless the density has a maximum there.", "The values leave out spin–orbit coupling."], "structure": {"cell": {"a": 8.952, "b": 5.417, "c": 4.472, "beta": 105.88}, "sites": [["Pt", "2a", 0, 0, 0], ["Pt", "4i", 0.2539, 0, 0.5072], ["Cu", "2b", 0, 0.5, 0], ["Cu", "4e", 0.25, 0.25, 0], ["Cu", "4h", 0, 0.2536, 0.5]], "relaxed_in": "r²SCAN", "starting_structure": "a calculated one from the Alexandria database"}, "values": {"mean_charges_e": {"Pt": -0.51, "Cu": 0.31}, "charges_of_unlike_sites_e": {"Cu1": 0.24, "Cu2": 0.33, "Cu3": 0.32}, "mean_basin_volumes_Å3": {"Pt": 17.1, "Cu": 10.6}}, "ground_state": {"method": "r²SCAN", "program": "our DFT code", "energy_above_hull_meV_per_atom": 18, "magnetic_order": "none"}, "run_times": {"this_property": ["Our DFT code, r²SCAN single point with Bader charges (8 atoms, 900 k-points): 14 s on 16 vCPUs (Intel Xeon)."]}}